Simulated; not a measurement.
{"formula": "TlPb2NpBr8", "space_group": "P2/m", "property": "magnetic ground state among collinear orders", "method": {"name": "r²SCAN+U (U = 1 eV on Np)", "program": "dft", "known_error": "Our tests don't give its error for the magnetic order of a compound of Np or Pu, and it can choose the wrong order, or give one to a crystal that really has none."}, "notes": ["The moments are spins alone, and a site's is that within a sphere whose radius is about 0.4 of its atom's shortest bond.", "The values with spin–orbit coupling rest on a further run, with no atom moved and the spins started along c. All the others leave it out. A small change in an actinide's spin doesn't show that the coupling matters little.", "The moments on neptunium are the spins alone, without the orbital moment, which opposes the spin and is usually as large or larger. The real moments on neptunium, and their order, may be quite different, or they may vanish.", "With spin–orbit coupling a gap in r²SCAN+U is usually too narrow, so it needn't be nearer the real one than the gap without."], "caution": "Some of these results are doubtful; see the notes after them.", "structure": {"cell": {"a": 6.961, "b": 9.212, "c": 7.178, "beta": 90.69}, "sites": [["Tl", "1a", 0, 0, 0], ["Pb", "2l", 0.5, 0.2461, 0.5], ["Np", "1b", 0, 0.5, 0], ["Br", "2m", 0.264, 0, 0.6287], ["Br", "2n", 0.2416, 0.5, 0.6666], ["Br", "4o", 0.2521, 0.2767, 0.1497]], "relaxed_in": "r²SCAN+U (U = 1 eV on Np)", "starting_structure": "a calculated one from the Alexandria database"}, "values": {"magnetic_order": "ferromagnetic", "kind_of_order_is_decided_in_this_method": false, "net_moment_μB_per_formula_unit": 4.0, "magnetisation_T": 0.1, "site_moments_μB": {"Np": 3.78}, "with_spin_orbit": {"sizes_of_spin_moments_μB": {"Np": 3.65}, "net_spin_moment_μB_per_formula_unit": 3.88}, "without_it_on_the_same_k_points": {"sizes_of_spin_moments_μB": {"Np": 3.78}, "net_spin_moment_μB_per_formula_unit": 4.0}, "list_of_orders": [{"order": "spins opposed in none of the Np–Np pairs at 6.96 Å, none at 7.18 Å and all at 9.21 Å", "energy_meV_per_magnetic_atom": -2.1}, {"order": "spins opposed in all of the Np–Np pairs at 6.96 Å, all at 7.18 Å and all at 9.21 Å", "energy_meV_per_magnetic_atom": -2.1}, {"order": "spins opposed in all of the Np–Np pairs at 6.96 Å, all at 7.18 Å and none at 9.21 Å", "energy_meV_per_magnetic_atom": -2.0}, {"order": "spins opposed in none of the Np–Np pairs at 6.96 Å, all at 7.18 Å and none at 9.21 Å", "energy_meV_per_magnetic_atom": -0.3}, {"order": "parallel spins", "energy_meV_per_magnetic_atom": 0}]}, "ground_state": {"method": "r²SCAN+U", "program": "dft", "energy_above_hull_meV_per_atom": 47}, "notes_on_the_results": {"notes": ["By their coarse meshes of k-points, the list's energies can be several meV off.", "The magnetic order is undecided, since the lowest states are too close to rank with confidence. One of them has opposed spins and no net moment, and the values are for another.", "This is the lowest state found from eight collinear starts. The list's distances and energies, per Np, are from rougher runs with fewer k-points, on the structure relaxed from parallel spins. With the full k-points, and relaxed only where that promised a gain, the best other state lies within 0.1 meV per Np of it. The list leaves out further states, from −0.3 up.", "The electrons with a U may settle in several states, and this is the lowest that a search found in this cell."]}}